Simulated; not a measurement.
{"formula": "PbCd2NpO6", "space_group": "R3", "property": "magnetic ground state among collinear orders", "method": {"name": "r²SCAN+U (U = 1 eV on Np)", "program": "dft", "known_error": "Our tests don't give its error for the magnetic order of a compound of Np or Pu, and it can choose the wrong order, or give one to a crystal that really has none."}, "notes": ["The moments are spins alone, and a site's is that within a sphere whose radius is about 0.4 of its atom's shortest bond.", "A label such as O1 counts that element's sites, in the structure's order.", "The values with spin–orbit coupling rest on a further run, with no atom moved and the spins started along c. All the others leave it out. A small change in an actinide's spin doesn't show that the coupling matters little.", "The moments on neptunium are the spins alone, without the orbital moment, which opposes the spin and is usually as large or larger. The real moments on neptunium, and their order, may be quite different, or they may vanish.", "With spin–orbit coupling a gap in r²SCAN+U is usually too narrow, so it needn't be nearer the real one than the gap without."], "caution": "Some of these results are doubtful; see the notes after them.", "values": {"magnetic_order": "antiferromagnetic", "kind_of_order_is_decided_in_this_method": true, "net_moment_μB_per_formula_unit": 0.0, "site_moments_μB": {"Np": [1.11, -1.11], "O1": [0.05, -0.05], "O2": [0.05, -0.05]}, "with_spin_orbit": {"sizes_of_spin_moments_μB": {"Np": 1.03}}, "without_it_on_the_same_k_points": {"sizes_of_spin_moments_μB": {"Np": 1.11}}, "list_of_orders": [{"order": "the ground state's order (spins opposed in 2/3 of the Np–Np pairs at 5.79 Å and 1/3 at 6.18 Å)", "energy_meV_per_magnetic_atom": -1.3}, {"order": "spins opposed in none of the Np–Np pairs at 5.79 Å and all at 6.18 Å", "energy_meV_per_magnetic_atom": -1.1}, {"order": "spins opposed in 2/3 of the Np–Np pairs at 5.79 Å and 2/3 at 6.18 Å", "energy_meV_per_magnetic_atom": 0.0}, {"order": "parallel spins", "energy_meV_per_magnetic_atom": 0}]}, "structure": {"cell": {"a": 5.794, "c": 15.598}, "sites": [["Pb", "3a", 0, 0, 0], ["Cd", "3a", 0, 0, 0.2118], ["Cd", "3a", 0, 0, 0.7261], ["Np", "3a", 0, 0, 0.5154], ["O", "9b", 0.0318, 0.3509, 0.1135], ["O", "9b", 0.0607, 0.678, 0.2667]], "relaxed_in": "r²SCAN+U (U = 1 eV on Np)", "starting_structure": "a calculated one from the Alexandria database"}, "ground_state": {"method": "r²SCAN+U", "program": "dft", "energy_above_hull_meV_per_atom": 56}, "notes_on_the_results": {"notes": ["By their coarse meshes of k-points, the list's energies can be several meV off.", "Spins are opposed in 2/3 of the Np–Np pairs at 5.79 Å and in 1/3 at 6.18 Å. The spins form alternating (101) layers, 4.8 Å apart.", "This is the lowest state found from five collinear starts. The list's distances and energies, per Np, are from rougher runs with fewer k-points, on the structure relaxed from parallel spins. With the full k-points, and relaxed only where that promised a gain, this state lies 1.3 meV per Np below parallel spins. Relaxing this order promised next to no gain, so its structure is the one to which the parallel start relaxed. The list leaves out the state without moments, which lies at +918.", "The electrons with a U may settle in several states, and this is the lowest that a search found in this cell."]}}